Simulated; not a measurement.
{"material": "amorphous SiO₂/largely crystalline HfO₂ with an oxide layer of 50% Ba and 50% La", "family": "dipole layers between amorphous silica and largely crystalline hafnia", "design": {"dopant": "Ba", "codopant": "La", "share": 50}, "added_cations_1e14_per_cm2": {"Ba": 3.63, "La": 3.63}, "method": "Learned potentials made this structure. NEP89 quenched the two films, and PET-MAD relaxed them, and then, with every mass set to 25 u, melted the middle of the stack at 5000 K, held it at 3200 K for 4.5 ps, cooled it to 1400 K in 9 ps and then to 100 K, and relaxed it. r²SCAN at 500 eV (PAW, Γ point, dipole correction) then relaxed it for up to 12 steps, towards 0.12 eV/Å. Atoms tagged 0 stayed where the potentials put them, and those tagged 2 moved as one body. The undoped stacks' and crystalline oxides' values were calculated beforehand in the DFT code, with the same PAW files. A threshold shift is the vacuum step of a blank, which is the same stack with a layer of HfO₂, less this stack's.", "check_against_measurements": "This method missed its check: for six elements, differences between mean shifts were 0.32 V off, where 0.25 was allowed and predicting no change gives 0.44. That supports a large change's direction, and not its size. The other quantities are unchecked. No measured shift was compared for Ba.", "limits": "There is no silicon channel, gate metal or fixed charge, and the layer was put at the interface by hand. The potentials have no explicit long-range electrostatics. PET-MAD's energies favour large dipoles more than r²SCAN's do, so it probably exaggerates differences between layers. The slab's free faces can set its gap. The melt's height is fixed by an assumed volume for each oxide, which the added thickness mostly repeats.", "note": "This is one small glass. Its step scatters from glass to glass by 0.6 to 1.2 V, depending on the layer, so only the mean of many is a prediction. A state's shares are as the DFT code divides it among the atoms, and another division would give other shares.", "zero_of_the_shifts": "The blank only adds HfO₂ to HfO₂, which should shift nothing, yet its vacuum step lies 0.26 ± 0.05 V from that of the stack with no layer, for an unknown cause. So the zero of these shifts is unsure by about that much, and those from the blank were mostly more negative than the measured ones.", "threshold_shift_of_all_cells_V": {"mean": -1.017, "standard_error": 0.071, "cells": 128, "mean_from_the_stack_with_no_layer": -0.752}, "r2SCAN": {"vacuum_step_hafnia_less_silica_eV": -1.456, "slab_gap_eV": 4.183, "highest_filled_state_shares": {"O": 0.93, "Si": 0.04, "Hf": 0.0, "La": 0.03, "Ba": 0.0}, "lowest_empty_state_shares": {"O": 0.41, "Si": 0.0, "Hf": 0.57, "La": 0.02, "Ba": 0.0}, "threshold_shift_V": -0.369, "largest_force_left_eV_per_angstrom": 0.098, "dopants": {"Ba": {"effective_coordination_number": 5.71, "oxygen_bond_angstrom": 2.748, "share_of_its_oxygens_on_Si": 0.86, "share_of_its_oxygens_on_Hf": 0.32}, "La": {"effective_coordination_number": 5.42, "oxygen_bond_angstrom": 2.433, "share_of_its_oxygens_on_Si": 0.52, "share_of_its_oxygens_on_Hf": 0.52}}, "Si_O_Si_bridges": 39, "oxygens_on_one_Si": 18, "O_O_bonds": 0}, "structure_from_the_learned_potentials": {"cell_angstrom": [10.5, 10.5, 30.0], "elements": "O Si O O O O O O Si Si O O O Si O O O Si O O Si O O O Si Si O Si Si Si Si O O O O O O Si Si O Si O Si O O O O O Si Si O O O Si O O O Si O O Si O Si O O Si Si O O O O O Hf O O O Hf O O O O O O O O O Hf O Hf O O O O O O O Hf O O O O O Hf O Hf O O O Hf O Hf Hf Hf O O O Hf O Hf Hf O O O Hf Hf O Hf O Hf O O Hf O O O Hf O Hf Hf Hf O Hf O O La Ba Ba Ba O O O O O O La O La O Ba O La O", "tags": "110000110001111101010001101100011000100010010101110001001001010101101000212111222211222212122122111221111212222212121111211221222122111112122111111111111111111111", "positions_angstrom": [[0.673, 5.388, 13.948], [0.677, 1.317, 9.411], [7.84, 9.416, 5.855], [8.157, 5.403, 7.644], [1.144, 0.239, 6.102], [3.814, 4.537, 5.842], [5.011, 7.673, 15.201], [6.632, 0.924, 9.929], [5.002, 1.686, 6.377], [2.759, 5.348, 6.805], [5.724, 2.92, 5.631], [4.939, 10.266, 14.119], [6.533, 8.973, 10.735], [2.988, 10.415, 10.875], [5.839, 4.683, 12.426], [0.643, 7.35, 12.389], [7.448, 3.324, 9.153], [0.984, 6.947, 13.961], [1.737, 1.59, 8.224], [4.27, 10.098, 9.941], [8.158, 5.497, 6.017], [0.932, 2.723, 5.904], [3.029, 6.828, 6.223], [9.299, 4.957, 10.002], [8.916, 0.58, 17.402], [9.995, 9.21, 8.907], [10.179, 8.718, 10.447], [2.999, 2.503, 12.716], [6.322, 9.556, 6.421], [4.019, 7.942, 6.839], [8.679, 4.283, 8.694], [4.94, 5.648, 10.292], [0.205, 9.987, 12.712], [1.177, 5.092, 6.704], [6.14, 9.698, 8.039], [0.122, 8.522, 5.859], [3.361, 1.132, 11.868], [4.744, 5.787, 8.701], [5.435, 4.437, 6.086], [9.903, 0.354, 8.957], [4.83, 4.296, 11.243], [5.652, 0.36, 5.761], [0.051, 3.935, 6.482], [6.625, 1.773, 13.395], [9.838, 3.474, 7.876], [5.186, 3.047, 10.296], [8.956, 8.503, 7.895], [1.583, 0.268, 10.232], [0.742, 8.849, 11.741], [6.192, 2.336, 9.259], [4.578, 7.365, 8.276], [5.369, 8.294, 6.007], [9.338, 4.465, 5.528], [3.444, 7.54, 15.557], [8.583, 6.984, 5.616], [2.973, 9.179, 6.748], [0.144, 2.42, 10.402], [1.333, 9.26, 6.705], [5.412, 1.902, 7.922], [2.59, 7.373, 14.134], [9.041, 8.372, 6.273], [2.453, 9.01, 11.585], [1.845, 1.586, 6.604], [2.471, 4.411, 18.746], [5.596, 4.886, 7.648], [5.296, 1.323, 14.273], [5.909, 9.934, 9.654], [3.397, 1.702, 6.194], [0.186, 7.832, 15.063], [3.217, 5.222, 8.388], [0.969, 8.95, 8.262], [6.674, 5.241, 5.387], [6.399, 7.698, 24.186], [7.373, 4.192, 15.302], [10.355, 5.959, 24.56], [8.841, 5.958, 20.869], [2.133, 6.407, 18.221], [8.951, 2.082, 21.059], [2.297, 9.456, 24.607], [5.102, 9.447, 24.556], [2.616, 4.2, 22.783], [10.396, 4.211, 22.597], [3.936, 9.31, 20.893], [1.21, 9.601, 20.742], [2.298, 5.95, 24.601], [7.871, 0.701, 22.796], [6.397, 0.698, 24.183], [7.543, 9.452, 24.613], [8.843, 4.011, 20.269], [10.402, 0.702, 22.6], [4.885, 3.272, 18.422], [10.347, 2.463, 24.551], [2.621, 0.7, 22.792], [3.705, 7.75, 18.848], [5.152, 7.692, 22.598], [7.874, 7.705, 22.802], [9.903, 7.857, 16.961], [0.342, 3.239, 20.088], [7.313, 0.346, 17.773], [5.145, 4.197, 22.59], [2.291, 2.454, 24.602], [8.011, 7.221, 17.011], [2.731, 9.618, 19.278], [9.128, 9.6, 21.033], [3.129, 2.218, 18.254], [10.404, 7.716, 22.607], [2.194, 2.169, 16.619], [7.868, 4.206, 22.79], [3.736, 5.949, 23.073], [7.538, 2.452, 24.602], [8.986, 5.955, 23.086], [1.148, 4.204, 24.18], [1.877, 4.356, 20.649], [5.151, 0.694, 22.595], [9.043, 1.992, 16.651], [5.1, 5.943, 24.552], [4.925, 7.529, 20.407], [4.129, 2.41, 13.89], [0.086, 7.974, 20.466], [7.733, 6.704, 18.903], [5.096, 2.45, 24.549], [4.061, 0.342, 18.278], [8.389, 4.72, 18.498], [1.154, 7.705, 24.19], [1.148, 0.704, 24.185], [3.815, 5.761, 20.984], [3.737, 9.451, 23.079], [7.543, 5.948, 24.611], [8.981, 2.456, 23.077], [3.06, 6.274, 16.482], [10.353, 9.463, 24.571], [3.732, 2.451, 23.072], [3.488, 2.93, 20.813], [1.219, 8.334, 18.518], [6.588, 8.38, 19.676], [7.212, 3.671, 13.491], [8.947, 3.392, 12.733], [6.394, 4.199, 24.178], [0.155, 0.93, 20.486], [8.99, 9.455, 23.091], [2.622, 7.703, 22.795], [5.155, 4.086, 20.252], [1.201, 6.235, 20.285], [5.961, 5.854, 19.587], [5.366, 9.689, 16.525], [0.323, 3.867, 15.946], [8.744, 0.823, 11.712], [5.004, 7.989, 12.585], [9.692, 9.895, 16.632], [1.84, 1.064, 19.358], [1.502, 2.601, 13.21], [9.478, 0.674, 18.937], [9.286, 7.954, 19.01], [3.066, 8.973, 16.266], [0.235, 4.388, 11.706], [3.35, 3.894, 11.823], [6.921, 3.057, 17.171], [0.387, 6.127, 17.326], [1.422, 0.119, 14.983], [5.628, 1.517, 15.849], [7.273, 0.254, 20.223], [6.916, 3.192, 20.201]]}, "structure_after_r2SCAN": {"cell_angstrom": [10.5, 10.5, 30.0], "elements": "O Si O O O O O O Si Si O O O Si O O O Si O O Si O O O Si Si O Si Si Si Si O O O O O O Si Si O Si O Si O O O O O Si Si O O O Si O O O Si O O Si O Si O O Si Si O O O O O Hf O O O Hf O O O O O O O O O Hf O Hf O O O O O O O Hf O O O O O Hf O Hf O O O Hf O Hf Hf Hf O O O Hf O Hf Hf O O O Hf Hf O Hf O Hf O O Hf O O O Hf O Hf Hf Hf O Hf O O La Ba Ba Ba O O O O O O La O La O Ba O La O", "tags": "110000110001111101010001101100011000100010010101110001001001010101101000212111222211222212122122111221111212222212121111211221222122111112122111111111111111111111", "positions_angstrom": [[0.802, 5.151, 13.835], [0.712, 1.262, 9.417], [7.84, 9.416, 5.855], [8.157, 5.403, 7.644], [1.144, 0.239, 6.102], [3.814, 4.537, 5.842], [5.182, 7.359, 15.032], [6.656, 0.911, 9.921], [5.002, 1.686, 6.377], [2.759, 5.348, 6.805], [5.724, 2.92, 5.631], [5.001, 10.059, 13.965], [6.651, 8.953, 10.692], [3.016, 10.325, 10.871], [5.87, 4.598, 12.408], [0.737, 7.178, 12.315], [7.448, 3.324, 9.153], [1.149, 6.696, 13.854], [1.737, 1.59, 8.224], [4.322, 9.998, 9.97], [8.158, 5.497, 6.017], [0.932, 2.723, 5.904], [3.029, 6.828, 6.223], [9.308, 4.949, 9.995], [9.084, 0.109, 17.304], [9.995, 9.21, 8.907], [10.197, 8.664, 10.431], [3.053, 2.376, 12.751], [6.322, 9.556, 6.421], [4.019, 7.942, 6.839], [8.679, 4.283, 8.694], [4.901, 5.607, 10.301], [0.217, 9.8, 12.734], [1.177, 5.092, 6.704], [6.14, 9.698, 8.039], [0.122, 8.522, 5.859], [3.397, 1.038, 11.855], [4.744, 5.787, 8.701], [5.435, 4.437, 6.086], [9.903, 0.354, 8.957], [4.826, 4.235, 11.249], [5.652, 0.36, 5.761], [0.051, 3.935, 6.482], [6.682, 1.605, 13.309], [9.838, 3.474, 7.876], [5.175, 3.008, 10.278], [8.956, 8.503, 7.895], [1.633, 0.202, 10.195], [0.766, 8.709, 11.722], [6.205, 2.319, 9.254], [4.578, 7.365, 8.276], [5.369, 8.294, 6.007], [9.338, 4.465, 5.528], [3.631, 7.161, 15.432], [8.583, 6.984, 5.616], [2.973, 9.179, 6.748], [0.178, 2.341, 10.424], [1.333, 9.26, 6.705], [5.412, 1.902, 7.922], [2.762, 7.07, 14.004], [9.041, 8.372, 6.273], [2.463, 8.916, 11.553], [1.845, 1.586, 6.604], [2.657, 3.888, 18.609], [5.596, 4.886, 7.648], [5.371, 1.108, 14.188], [5.958, 9.914, 9.655], [3.397, 1.702, 6.194], [0.393, 7.543, 14.995], [3.217, 5.222, 8.388], [0.969, 8.95, 8.262], [6.674, 5.241, 5.387], [6.591, 7.119, 24.072], [7.459, 3.896, 15.281], [10.548, 5.381, 24.445], [9.04, 5.382, 20.789], [2.325, 5.876, 18.05], [9.158, 1.515, 20.952], [2.49, 8.877, 24.492], [5.294, 8.868, 24.441], [2.808, 3.622, 22.668], [10.589, 3.633, 22.482], [4.141, 8.754, 20.773], [1.43, 9.048, 20.617], [2.49, 5.371, 24.486], [8.064, 0.123, 22.681], [6.59, 0.12, 24.068], [7.736, 8.873, 24.498], [9.065, 3.456, 20.165], [10.595, 0.124, 22.485], [5.082, 2.755, 18.338], [10.54, 1.884, 24.436], [2.814, 0.122, 22.677], [3.883, 7.187, 18.747], [5.345, 7.114, 22.483], [8.067, 7.127, 22.687], [10.099, 7.368, 16.885], [0.564, 2.674, 19.994], [7.476, -0.097, 17.664], [5.337, 3.619, 22.476], [2.484, 1.876, 24.487], [8.218, 6.697, 16.907], [2.941, 9.072, 19.141], [9.335, 9.026, 20.919], [3.322, 1.699, 18.164], [10.597, 7.138, 22.492], [2.406, 1.666, 16.523], [8.061, 3.628, 22.675], [3.928, 5.371, 22.959], [7.731, 1.873, 24.487], [9.179, 5.377, 22.971], [1.34, 3.625, 24.065], [2.09, 3.824, 20.518], [5.343, 0.115, 22.48], [9.249, 1.52, 16.559], [5.293, 5.364, 24.437], [5.114, 6.974, 20.288], [4.226, 2.248, 13.884], [0.305, 7.425, 20.366], [7.931, 6.16, 18.783], [5.289, 1.872, 24.434], [4.282, -0.169, 18.195], [8.628, 4.198, 18.406], [1.346, 7.127, 24.075], [1.341, 0.126, 24.07], [4.011, 5.194, 20.87], [3.93, 8.872, 22.964], [7.736, 5.37, 24.496], [9.174, 1.877, 22.962], [3.279, 5.852, 16.311], [10.546, 8.885, 24.456], [3.924, 1.873, 22.957], [3.68, 2.379, 20.673], [1.399, 7.797, 18.377], [6.785, 7.834, 19.579], [7.226, 3.518, 13.452], [8.952, 3.262, 12.687], [6.586, 3.621, 24.064], [0.358, 0.376, 20.368], [9.183, 8.877, 22.976], [2.815, 7.124, 22.68], [5.374, 3.538, 20.157], [1.407, 5.696, 20.149], [6.164, 5.301, 19.483], [5.528, 9.364, 16.348], [0.559, 3.383, 15.689], [8.776, 0.684, 11.723], [5.091, 7.823, 12.434], [9.81, 9.396, 16.542], [2.014, 0.502, 19.201], [1.57, 2.425, 13.285], [9.658, 0.127, 18.835], [9.5, 7.365, 18.92], [3.239, 8.55, 16.214], [0.251, 4.289, 11.657], [3.37, 3.787, 11.867], [7.124, 2.635, 17.093], [0.601, 5.618, 17.119], [1.533, -0.307, 14.975], [5.745, 1.196, 15.765], [7.466, -0.312, 20.103], [7.135, 2.645, 20.07]]}, "run_times": ["melt and quench of 2 cells with the learned potential PET-MAD, 64 runs (162 atoms): 1,986 to 5,332 s each on 4 vCPUs (AMD EPYC, Intel Xeon).", "r²SCAN relaxation, 128 runs (162 atoms): 138 to 1,000 s each on 16 vCPUs (AMD EPYC, Intel Xeon).", "HSE06 single point, 4 runs (162 atoms): 457 to 751 s each on 16 vCPUs (AMD EPYC)."]}